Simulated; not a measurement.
{"formula": "YScSn2", "space_group": "Pmc2_1", "property": "electric field gradients and quadrupole couplings", "method": {"name": "r²SCAN", "program": "dft", "known_error": "In our tests on 74 crystals, 83 quadrupole couplings of various elements lay typically 10% from the measured ones, and within 25% four times in five, though small ones can be far off."}, "notes": ["The gradients are for atoms at rest. Vzz is the tensor's principal value of largest size. A coupling is the size of eQVzz/h, for the isotope's tabulated quadrupole moment Q (Stone, IAEA, INDC(NDS)-0833, 2021). A site's number counts its element's sites in the structure's order.", "Spin–orbit coupling is left out, which can move the gradients at and beside Sn. In our tests it moved some heavy elements' by next to nothing, and Bi's in Bi₂Se₃ by over half."], "caution": "Some of these results are doubtful; see the notes after them.", "values": {"sites": {"Y": {"Vzz_1e21_V_per_m2": -1.21, "asymmetry": 0.75}, "Sc": {"Vzz_1e21_V_per_m2": 0.41, "asymmetry": 0.1, "Vzz_axis": "at 75° to its shortest bond (to Sn)", "isotope": "45Sc", "quadrupole_coupling_size_MHz": 2.19, "highest_NQR_line_MHz": 0.468}, "Sn1": {"Vzz_1e21_V_per_m2": -12.1, "asymmetry": 0.04}, "Sn2": {"Vzz_1e21_V_per_m2": -13.5, "asymmetry": 0.51}}}, "structure": {"cell": {"a": 4.189, "b": 5.981, "c": 8.218}, "sites": [["Y", "2a", 0, 0.1239, 0], ["Sc", "2b", 0.5, 0.3783, 0.365], ["Sn", "2a", 0, 0.4091, 0.6362], ["Sn", "2b", 0.5, 0.0878, 0.7292]], "relaxed_in": "r²SCAN", "starting_structure": "a calculated one from the Alexandria database"}, "ground_state": {"method": "r²SCAN", "program": "dft", "energy_above_hull_meV_per_atom": 85, "magnetic_order": "none"}, "notes_on_the_results": {"notes": ["Among the atoms of Sc, Vzz lies along 2 different directions.", "At Y, Sn1 and Sn2, a coarser mesh of k-points may change the gradient by up to a quarter, or by 0.04 × 10²¹ V/m² where it is small."]}, "run_times": {"this_property": ["r²SCAN single point with electric field gradients, 2 runs (8 atoms): 21 s (924 k-points) and 36 s (1,936 k-points) on 16 vCPUs (Intel Xeon)."]}}